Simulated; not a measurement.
{"formula": "Ba4TeSe3", "space_group": "Pmmm", "property": "effective masses", "method": {"name": "r²SCAN+rVV10 without spin–orbit coupling or phonons, as the bare bands' conductivity masses, averaged over each edge's carriers at 300 K", "program": "The DFT code and BoltzTraP2 26.3.1", "known_error": "In our tests against HSE06 with spin–orbit coupling, r²SCAN's mean masses were 8% off for the electrons of 12 semiconductors and 13% off for the holes of nine, which were mostly too light."}, "notes": ["A carrier's mass is the harmonic mean over directions.", "The distance to the next band is the least at one k-point, among the states within 0.1 eV of the edge.", "Spin–orbit coupling on its heavy atoms can change the masses markedly.", "Coordinates of k are in the reciprocal axes of the conventional cell.", "The remaining notes are on the crystal's structure and ground state.", "The gap in r²SCAN+rVV10 is typically 20 to 30% too narrow, by our tests.", "With spin–orbit coupling a gap in r²SCAN+rVV10 is usually too narrow, so it needn't be nearer the real one than the gap without."], "values": {"electron_mass_mₑ": 0.42, "electron_masses_by_direction_mₑ": {"along b": 0.4, "along a": 0.43, "along c": 0.43}, "electron_density_of_states_mass_mₑ": 0.88, "effective_density_of_conduction_states_at_300_K_per_cm3": 2.1e+19, "conduction_bottom_at": "zone-boundary point k = (0.5, 0, 0)", "distance_to_the_next_conduction_band_eV": 0.0, "hole_mass_mₑ": 0.76, "hole_masses_by_direction_mₑ": {"along b": 0.65, "along a": 0.71, "along c": 1.0}, "hole_density_of_states_mass_mₑ": 1.1, "effective_density_of_valence_states_at_300_K_per_cm3": 3.1e+19, "valence_top_at": "Γ", "distance_to_the_next_valence_band_eV": 0.0}, "structure": {"cell": {"a": 4.738, "b": 6.729, "c": 9.503}, "sites": [["Ba", "1a", 0, 0, 0], ["Ba", "1c", 0, 0, 0.5], ["Ba", "2t", 0.5, 0.5, 0.2625], ["Te", "1e", 0, 0.5, 0], ["Se", "1g", 0, 0.5, 0.5], ["Se", "2s", 0.5, 0, 0.253]], "relaxed_in": "r²SCAN+rVV10", "starting_structure": "a calculated one from the Open Quantum Materials Database"}, "ground_state": {"method": "r²SCAN+rVV10", "program": "dft", "energy_above_hull_meV_per_atom": 19, "magnetic_order": "none"}, "notes_on_the_results": {"notes": ["The conduction band comes within 0.02 eV of its bottom at Γ too."]}, "run_times": {"this_property": ["r²SCAN+rVV10 single point with band energies (8 atoms, 36 k-points, bands at 42 k-points): 25 s on 4 vCPUs (AMD EPYC).", "r²SCAN+rVV10 single point with band energies, 5 runs (8 atoms, 36 k-points): from 14 s (bands at 191 k-points) to 16 s (bands at 320 k-points) on 16 vCPUs (AMD EPYC), summing to 76 s.", "BoltzTraP2, band interpolation and Boltzmann transport (8 atoms, 7 bands, 708 irreducible k-points): 16 s on 4 vCPUs (Intel Xeon).", "Together these used 23 vCPU-minutes."]}}